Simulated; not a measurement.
{"title": "The residual resistivity of PtSi (MnP type) with vacancies on sites of Pt, 6.0 for each 100 of all its sites, which is 12% of its Pt sites", "composition, at.%": {"Si": 53.2, "Pt": 46.8}, "the perfect crystal": "PtSi (MnP type), Pnma (62)", "series": ["The residual resistivity of PtSi (MnP type) with vacancies on sites of Pt", "The residual resistivity of PtSi (MnP type) with defects, about 6 for each 100 of all the crystal's sites", "The residual resistivity of silicides with vacancies on sites of the other element, about 6 for each 100 of all the crystal's sites"], "method": "The Kubo–Greenwood formula, summed by our own script on the levels and velocities of plane-wave PAW DFT in VASP 6.6.1, in r²SCAN, PBEsol and LDA, all on structures that PBEsol relaxed at 400 eV on 2×2×2 k-points. Each method has one self-consistent run on each cell, on 8 other inequivalent k-points, at 400 eV, with a Gaussian smearing of 0.1 eV and the PBE PAW datasets Si and Pt. The runs have no spin, and no moments were tried. A periodic cell conducts perfectly by itself, so each one's conductivity, as a mean over directions, was summed with an added scattering rate η of 0.1 to 0.5 eV (a Lorentzian's half width), and fitted to 1/(ρ + aη) + cη. The result is the cells' mean ρ, and the extrapolation is our own. The atoms are at rest, so it leaves out phonons, as well as grain boundaries, surfaces, spin–orbit coupling and localisation beyond the cell.", "structures found by": "Three supercells of different shapes each had 100 Si and 100 Pt sites. In each, 12 random Pt atoms were taken out. Each cell was shaken and relaxed on the learned potential PET-MAD, and PBEsol then relaxed its atoms and its cell. The disorder is frozen in, and wasn't annealed. We didn't calculate whether the crystal would hold so much, or would hold it in this form, so a real film may instead have other defects, clusters or a second phase.", "our tests": "We compared about 680 of our results with about 3 defects for each 100 sites, in PBEsol, with the dilute limit by another method and program, which they needn't match exactly. In hosts with ample carriers, about 530 defects with no spin gave a median of 0.99 times that limit, with four fifths between 0.78 and 1.22 times, and all between 0.3 and 2.5. Another 70 weak scatterers, whose limit is under 5 µΩ·cm, gave 0.8 to 2.3 times, and 34 that were run with spin 0.2 to 1.9. In semimetals and other hosts with few carriers, 46 gave 0.1 to 3.3 times. That leaves out the cases that we call unresolved and ten whose guests lay in another place, and no larger amount was compared. The functionals share these errors, so their spread is no bound on them.", "lab check": "This method narrowly passed its lab check on crystals. r²SCAN (or PBEsol, for three with moments) was off by a factor of 1.32 on average, where our limit for passing is 1.35, against the measured residual resistivities of 21 crystals with 2 to 26% of vacancies or solutes. It gave 0.6 to 1.3 times the measured value, but 3.5 times for one nitride whose perfect crystal is unstable. It put in the right order all ten pairs that differ only in amount, and whose measured values differ by over 20%. None had interstitials or exchanged atoms, and none was of NiAl, TiN, Ru, Mo, Rh or Ir.", "doubts": ["Some of these results are doubtful; see the notes after them."], "results": {"r²SCAN": {"the residual resistivity, in µΩ·cm": 143, "the same from each cell alone, µΩ·cm": [126, 184, 119], "the same from η of 0.2 to 0.6 eV, µΩ·cm": 147, "the same for the perfect crystal, which should give zero, µΩ·cm": 2.2, "states at the Fermi level, per eV and atom": 0.23, "the perfect crystal's states there": 0.27}, "PBEsol": {"the residual resistivity, in µΩ·cm": 139, "the same from each cell alone, µΩ·cm": [123, 176, 117], "the same from η of 0.2 to 0.6 eV, µΩ·cm": 143, "the same for the perfect crystal, which should give zero, µΩ·cm": 2.8, "states at the Fermi level, per eV and atom": 0.24, "the perfect crystal's states there": 0.29}, "LDA": {"the residual resistivity, in µΩ·cm": 139, "the same from each cell alone, µΩ·cm": [124, 174, 117], "the same from η of 0.2 to 0.6 eV, µΩ·cm": 143, "the same for the perfect crystal, which should give zero, µΩ·cm": 2.9, "states at the Fermi level, per eV and atom": 0.24, "the perfect crystal's states there": 0.28}}, "the methods' range, as % of their mean": 3, "the resistivity over the number of defects for each 100 of all the sites, µΩ·cm": {"r²SCAN": 24, "PBEsol": 23, "LDA": 23}, "each element's rough share of the states at the Fermi level within the atoms' spheres, in r²SCAN, %": {"Si": 27, "Pt": 73}, "the relaxed cells, in PBEsol": {"density, g/cm³": 11.5, "the perfect crystal's density, g/cm³": 12.4, "swelling over the perfect crystal with as many sites, % by volume (unsure by 0.5 points or more)": -3.6, "the largest principal strain of any cell against the perfect crystal, at equal volumes, % (unsure by up to 2 points)": 2.6, "rms move of the atoms from their sites, Å": 0.17, "shortest and typical distance from an atom of the first element to the nearest of the second, Å": {"Pt–Pt": [2.78, 2.83], "Pt–Si": [2.32, 2.4], "Si–Si": [2.38, 2.79]}}, "the first cell": {"vectors, Å": [[5.455, 3.518, -11.878], [10.951, 7.066, 5.968], [5.482, -14.138, -0.007]], "atoms, Å": [["Si", 12.14, -9.78, -8.59], ["Si", 9.88, 6.12, -9.42], ["Si", 9.06, 4.38, -6.18], ["Si", 7.05, -11.59, -0.09], ["Si", 11.89, -6.29, -8.41], ["Si", 9.95, -7.99, 2.5], ["Si", 14.64, -6.24, -6.4], ["Si", 7.23, -8.0, 0.54], ["Si", 11.85, -2.67, -8.4], ["Si", 9.99, -4.41, 2.51], ["Si", 14.65, -2.68, -6.41], ["Si", 7.22, -4.45, 0.51], ["Si", 6.7, -2.58, -2.57], ["Si", 9.84, -0.88, -3.49], ["Si", 9.14, -2.57, -0.52], ["Si", 7.14, -0.82, -5.4], ["Si", 11.9, 0.92, -8.4], ["Si", 9.99, -0.82, 2.48], ["Si", 14.66, 0.91, -6.44], ["Si", 7.23, -0.83, 0.52], ["Si", 6.37, 0.93, -2.44], ["Si", 9.89, 2.63, -3.44], ["Si", 9.11, 1.17, -0.5], ["Si", 7.27, 2.87, -5.32], ["Si", 11.89, 4.43, -8.41], ["Si", 10.11, 2.69, 2.71], ["Si", 14.73, 4.44, -6.03], ["Si", 7.29, 2.64, 0.34], ["Si", 11.93, -9.75, -2.42], ["Si", 9.96, 6.1, -3.46], ["Si", 9.12, 4.1, -0.53], ["Si", 12.73, -8.23, -5.37], ["Si", 11.94, -9.75, 3.48], ["Si", 10.06, 6.19, 2.47], ["Si", 14.85, 7.89, -6.39], ["Si", 12.75, -8.0, 0.53], ["Si", 11.91, -6.21, -2.49], ["Si", 15.45, -4.43, -3.48], ["Si", 14.68, -6.29, -0.5], ["Si", 12.69, -4.52, -5.4], ["Si", 11.98, -6.15, 3.49], ["Si", 15.84, -4.44, 2.81], ["Si", 20.21, -2.72, -6.44], ["Si", 12.74, -4.43, 0.51], ["Si", 11.89, -2.68, -2.49], ["Si", 15.48, -0.79, -3.48], ["Si", 14.66, -2.68, -0.49], ["Si", 12.7, -0.86, -5.42], ["Si", 11.91, -2.51, 3.49], ["Si", 15.5, -0.96, 2.53], ["Si", 14.69, -2.66, 5.45], ["Si", 12.69, -0.85, 0.52], ["Si", 11.87, 0.86, -2.52], ["Si", 15.36, 2.93, -3.58], ["Si", 14.68, 0.89, -0.48], ["Si", 12.86, 2.89, -5.4], ["Si", 11.87, 1.2, 3.56], ["Si", 4.53, -4.38, -3.43], ["Si", 3.66, -6.13, -0.48], ["Si", 12.72, 2.67, 0.48], ["Si", 12.08, 4.42, -2.59], ["Si", 15.34, 5.73, -4.0], ["Si", 14.75, 4.43, -0.46], ["Si", 12.73, 6.03, -5.42], ["Si", 11.91, 4.29, 3.51], ["Si", 4.37, -0.86, -3.32], ["Si", 3.65, -2.52, -0.49], ["Si", 12.72, 6.18, 0.45], ["Si", 17.47, -6.22, -2.53], ["Si", 4.6, 2.37, -9.43], ["Si", 3.75, 0.83, -6.47], ["Si", 18.28, -4.51, -5.44], ["Si", 6.76, -13.21, -2.18], ["Si", 4.22, 2.62, -3.26], ["Si", 3.5, 0.87, -0.35], ["Si", 18.2, -4.45, 0.49], ["Si", 17.44, -2.63, -2.49], ["Si", 10.04, -8.08, -9.41], ["Si", 9.16, -9.71, -6.41], ["Si", 18.23, -0.89, -5.46], ["Si", 6.67, -10.06, -2.12], ["Si", 9.95, -7.94, -3.42], ["Si", 9.01, -10.0, -0.49], ["Si", 7.2, -7.95, -5.41], ["Si", 17.44, 0.98, -2.44], ["Si", 9.78, -4.44, -9.3], ["Si", 9.14, -6.08, -6.47], ["Si", 18.15, 2.71, -5.44], ["Si", 6.43, -6.22, -2.44], ["Si", 9.9, -4.4, -3.47], ["Si", 9.16, -6.23, -0.45], ["Si", 7.3, -4.28, -5.58], ["Si", 6.23, -2.58, -8.64], ["Si", 9.89, -0.91, -9.41], ["Si", 9.06, -2.89, -6.39], ["Si", 6.93, -0.82, -11.27], ["Si", 6.34, 1.01, -8.5], ["Si", 9.9, 2.66, -9.38], ["Si", 9.12, 0.8, -6.44], ["Si", 1.87, -0.79, 0.35], ["Pt", 5.37, 0.87, 1.16], ["Pt", 10.97, -8.07, -7.05], ["Pt", 13.67, -8.03, -7.8], ["Pt", 10.94, -9.72, 1.15], ["Pt", 10.84, -4.44, -7.1], ["Pt", 8.21, -9.78, 1.84], ["Pt", 13.63, -4.46, -7.71], ["Pt", 10.96, -6.19, 1.18], ["Pt", 10.94, -0.85, -7.09], ["Pt", 8.2, -6.21, 1.88], ["Pt", 13.67, -0.93, -7.75], ["Pt", 10.8, -2.63, -4.78], ["Pt", 5.38, -0.95, -1.14], ["Pt", 8.16, -0.66, -1.77], ["Pt", 10.93, -2.65, 1.14], ["Pt", 10.95, 2.67, -7.05], ["Pt", 8.2, -2.67, 1.81], ["Pt", 13.66, 2.62, -7.78], ["Pt", 10.92, 0.83, -4.81], ["Pt", 5.36, 2.65, -1.14], ["Pt", 8.17, 1.02, -4.08], ["Pt", 10.92, 0.92, 1.09], ["Pt", 10.92, 6.18, -7.06], ["Pt", 8.2, 0.92, 1.89], ["Pt", 13.75, 6.13, -7.65], ["Pt", 10.99, 4.38, -4.74], ["Pt", 10.97, -7.88, -1.1], ["Pt", 13.7, -8.25, -1.79], ["Pt", 10.95, 4.42, 1.07], ["Pt", 16.43, -4.4, -7.07], ["Pt", 8.23, 4.38, 1.88], ["Pt", 13.73, -7.99, 4.12], ["Pt", 16.46, -6.15, -4.8], ["Pt", 10.94, -4.44, -1.13], ["Pt", 13.68, -6.43, -4.08], ["Pt", 13.69, -4.52, -1.84], ["Pt", 16.44, -6.13, 1.13], ["Pt", 16.47, -0.8, -7.07], ["Pt", 13.73, -6.21, 1.84], ["Pt", 13.87, -4.45, 4.12], ["Pt", 16.43, -2.61, -4.8], ["Pt", 10.94, -0.94, -1.16], ["Pt", 13.63, -2.7, -4.11], ["Pt", 13.69, -0.88, -1.84], ["Pt", 16.4, -2.71, 1.13], ["Pt", 16.37, 2.93, -7.05], ["Pt", 13.69, -2.63, 1.84], ["Pt", 13.68, -0.87, 4.14], ["Pt", 16.42, 1.07, -4.8], ["Pt", 10.94, 2.66, -1.23], ["Pt", 13.67, 0.97, -4.11], ["Pt", 13.71, 2.68, -1.82], ["Pt", 5.43, -6.22, -4.78], ["Pt", 13.65, 0.93, 1.88], ["Pt", 2.7, -4.31, -1.77], ["Pt", 10.99, 6.22, -1.2], ["Pt", 13.78, 6.05, -1.93], ["Pt", 5.62, -2.62, -4.75], ["Pt", 11.01, 6.1, 4.76], ["Pt", 13.73, 4.46, 1.83], ["Pt", 16.45, -4.41, -1.19], ["Pt", 13.84, 7.8, -4.16], ["Pt", 19.21, -4.48, -1.85], ["Pt", 5.42, 0.96, -4.74], ["Pt", 2.72, 0.82, -4.08], ["Pt", 11.03, -9.92, -10.73], ["Pt", 16.43, -0.87, -1.16], ["Pt", 19.2, -2.66, -4.12], ["Pt", 8.23, -7.87, -7.79], ["Pt", 10.96, -9.75, -4.62], ["Pt", 5.48, -8.07, -1.14], ["Pt", 8.17, -9.77, -4.09], ["Pt", 8.22, -8.05, -1.79], ["Pt", 10.95, -6.3, -10.74], ["Pt", 16.47, 2.69, -1.13], ["Pt", 8.22, -6.16, -10.09], ["Pt", 10.91, -6.19, -4.8], ["Pt", 5.47, -4.39, -1.14], ["Pt", 8.15, -6.07, -4.11], ["Pt", 8.19, -4.39, -1.8], ["Pt", 5.44, -6.25, 1.15], ["Pt", 5.5, -0.78, -7.13], ["Pt", 8.11, -2.66, -10.07], ["Pt", 8.2, -1.09, -7.71], ["Pt", 5.46, -2.66, 1.17], ["Pt", 5.49, 2.82, -6.96], ["Pt", 8.12, 0.93, -10.05], ["Pt", 8.2, 2.62, -7.74]]}, "notes_on_the_results": {"doubts": ["Even with no defects, the shaken crystal's atoms ended 0.10 Å (rms) from the sites that another functional gave, so the host is unstable, or its structure depends on the functional. Its own distortion is in these values and in the perfect crystal's.", "In our other runs, in r²SCAN, this crystal distorted throughout a point defect's cell, so part of the value may come from the host's own distortion."]}, "run_times": ["relaxations with the learned potential PET-MAD, and not DFT, 4 runs (188 to 200 atoms): 34 to 63 s each on 4 vCPUs (AMD EPYC, Intel Xeon).", "PBEsol relaxation, in VASP, 7 runs (188 to 200 atoms): 751 to 3,681 s each on 32 vCPUs (AMD EPYC, Intel Xeon).", "r²SCAN single point with optical matrix elements, in VASP, 6 runs (188 to 200 atoms): 1,294 to 2,094 s each on 32 vCPUs (AMD EPYC, Intel Xeon).", "PBEsol single point with optical matrix elements, in VASP, 6 runs (188 to 200 atoms): 803 to 1,559 s each on 32 vCPUs (AMD EPYC, Intel Xeon).", "LDA single point with optical matrix elements, in VASP, 6 runs (188 to 200 atoms): 789 to 1,830 s each on 32 vCPUs (AMD EPYC, Intel Xeon)."]}